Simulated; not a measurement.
{"formula": "Ti4Ta2Ga3C3", "space_group": "C2/c", "property": "plasma frequency and Fermi velocity", "method": {"name": "r²SCAN", "program": "The DFT code and BoltzTraP2 26.3.1", "known_error": "In our tests on 28 metals, its plasma frequencies missed the measured ones by 13% in the median and were mostly too high, most of all in the magnets Fe and FeSn, at 1.7 and 2.6 times the measured."}, "notes": ["The sums over the Fermi surface are at 300 K, without spin–orbit coupling. The plasma frequency is Drude's, unscreened. All electrons are taken to have one mean free path λ, which isn't calculated. Correlations that make electrons heavier are left out."], "caution": "Some of these results are doubtful; see the notes after them.", "structure": {"cell": {"a": 9.254, "b": 5.343, "c": 13.699, "beta": 103}, "sites": [["Ti", "8f", 0.1123, 0.0809, 0.0873], ["Ti", "8f", 0.2199, 0.0845, 0.4126], ["Ta", "8f", 0.055, 0.4157, 0.9112], ["Ga", "4e", 0, 0.9243, 0.25], ["Ga", "8f", 0.1702, 0.413, 0.2495], ["C", "4c", 0.25, 0.25, 0], ["C", "8f", 0.0835, 0.2493, 0.5]], "relaxed_in": "r²SCAN", "starting_structure": "a calculated one from the Open Quantum Materials Database"}, "values": {"plasma_frequency_eV": 3.04, "rms_fermi_velocity_1e5_m_per_s": 3.77, "resistivity_times_mean_free_path_1e-16_ohm_m2": 22.1, "lowest_plasma_frequency_eV": 2.94, "highest_plasma_frequency_eV": 3.1, "resistivity_times_mean_free_path_along_best_axis_1e-16_ohm_m2": 19.7, "resistivity_times_mean_free_path_along_worst_axis_1e-16_ohm_m2": 23.6}, "ground_state": {"method": "r²SCAN", "program": "dft", "energy_above_hull_meV_per_atom": 0, "magnetic_order": "none"}, "notes_on_the_results": {"notes": ["The plasma frequency is 3.10 eV at 18° from a, 3.07 along b and 2.94 at 18° from the normal to the ab plane, with a root mean square of 3.04. On their own k-mesh, these sums have 0.34 states per eV and atom at the Fermi level.", "The resistivity times λ is 19.7 × 10⁻¹⁶ Ω m² at 6° from the normal to the ab plane and 23.6 across that direction, with a harmonic mean of 22.1.", "A check of the slopes at some points suggests that the interpolation makes the plasma frequency about 5% too low."]}, "run_times": {"this_property": ["r²SCAN single point with band energies, 25 runs (24 atoms, 144 k-points): from 13 s (bands at 70 k-points) to 1.9 min (bands at 979 k-points) on 16 vCPUs, summing to 31 min.", "BoltzTraP2, band interpolation and Boltzmann transport, 4 runs (24 atoms): from 3 s (8 bands, 189 irreducible k-points) to 13 s (8 bands, 1,357 irreducible k-points) on 4 vCPUs (Intel Xeon), summing to 26 s.", "BoltzTraP2, band interpolation and Boltzmann transport, 2 runs (24 atoms, 8 bands): 32 s (3,589 irreducible k-points) and 6.9 min (10,773 irreducible k-points) on 32 vCPUs (AMD EPYC).", "Together these used 12 vCPU-hours."]}}